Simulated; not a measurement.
{"formula": "MgMnSiO5", "space_group": "P-1", "property": "band gap", "method": {"name": "HSE06, without phonons or spin–orbit coupling", "program": "dft", "known_error": "In our tests on 44 magnetic insulators of 3d metals, HSE06 missed the measured gap, mostly an edge of absorption, by 0.7 eV on average, and was usually too wide."}, "notes": ["Whether the gap is direct is judged in the zone of the magnetic cell, which is twice as large as the crystal's primitive cell and folds its bands.", "Excitations within a partly filled d shell can absorb light far below this gap.", "The remaining notes are on the crystal's structure and ground state.", "r²SCAN+U can choose the wrong magnetic order, or give one to a crystal that really has none."], "structure": {"cell": {"a": 5.048, "b": 5.312, "c": 6.763, "alpha": 105.61, "beta": 101.21, "gamma": 108.28}, "sites": [["Mg", "2i", 0.3508, 0.7117, 0.2702], ["Mn", "1a", 0, 0, 0], ["Mn", "1b", 0, 0, 0.5], ["Si", "2i", 0.3086, 0.6789, 0.757], ["O", "2i", 0.025, 0.6493, 0.8448], ["O", "2i", 0.1036, 0.9348, 0.2507], ["O", "2i", 0.2979, 0.3715, 0.6154], ["O", "2i", 0.3019, 0.8677, 0.5982], ["O", "2i", 0.4007, 0.2081, 0.0375]], "relaxed_in": "r²SCAN+U (U = 1.7 eV on Mn)", "starting_structure": "a calculated one from the Alexandria database"}, "values": {"band_gap_eV": 3.22, "gap_type": "indirect", "least_direct_gap_eV": 3.33, "sizes_of_the_largest_moments_within_atomic_spheres_μB": {"Mn": 2.54}}, "ground_state": {"method": "r²SCAN+U", "program": "dft", "energy_above_hull_meV_per_atom": 62, "band_gap_eV": 2.0, "magnetic_order": "antiferromagnetic"}, "run_times": {"this_property": ["HSE06 single point with band energies (32 atoms, 24 k-points, bands at 10 k-points, spin-polarised): 71 s on 16 vCPUs (AMD EPYC)."]}}